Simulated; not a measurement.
{"property": "hyperfine couplings of a paramagnetic defect, as ESR and ENDOR would see them", "host": "zinc-blende InP", "formula": "InP", "defect": "Mg on a site of In next to a vacancy of P", "symbol": "Mg_In–v_P", "charge": 1, "spin_S": "1/2", "method": "Every coupling is calculated by DFT, and not measured, in the plane-wave PAW program VASP 6.6.1 (a patched build), with the tensors as in Szász, Hornos, Marsman and Gali (Phys. Rev. B 88, 075202). Each is under its method's name: the screened hybrid HSE06; DD-PBE0, an unscreened hybrid with a share of 1/ε∞ = 0.103 of exact exchange (with ε∞ from r²SCAN in our DFT code); the meta-GGA r²SCAN; or the GGA PBEsol. With less exact exchange a trapped carrier tends to spread further. The cell has 216 sites, on r²SCAN's lattice from our DFT code, with one mean-value k-point, a cutoff of 405 eV and the PAW files In, Mg_pv and P_GW. The starting structure and the spin came from an earlier search over sites, shapes and spins, in r²SCAN and HSE06 in our DFT code. HSE06 relaxed it at that spin, aiming at forces under 0.05 eV/Å. Each method was then made self-consistent at that one structure and spin, from HSE06's orbitals. To show the one k-point's error, which is probably smaller in the hybrids, PBEsol was also run on a 2×2×2 Monkhorst–Pack mesh. It leaves out the frozen core's polarisation at In, Mg and P. No quadrupole coupling is given for In, as the field gradient there depends too much on the PAW file or on spin–orbit coupling. The calculation is scalar-relativistic, with no spin–orbit coupling, and so has no g shift and no orbital term. It has no vibrations either. Nuclear spins, moments and abundances are from EasySpin's table, after Stone (IAEA INDC(NDS)-0658 and 0650).", "lab_check": "For nuclei other than transition-metal guests' own, the method passed its check against 73 measured couplings of 45 centres: HSE06's median error in a coupling's size was 7%, with 65 within 30%. DD-PBE0's was 7%, r²SCAN's 10% and PBEsol's 19%. HSE06's median error in 16 measured quadrupole couplings' sizes was 8%, and 58 of 71 centres had the point group of their source's model. Signs weren't checked, and many of the measured values were read from abstracts or from others' tables. Another 8 measured centres have no finished calculation.", "known_error": "In tests in HSE06 on a few centres, the largest coupling of the atom with the most spin changed by up to 7% in a cell twice as large (5 centres, in SiC, AlN, Si₃N₄ and HfO₂), by up to 3% with a higher cutoff and finer grids (9 centres), and by under 1% when relaxed further (10). In the first two of those tests, weaker couplings changed by up to 11% and 6%. All of those were at the Γ point. For five more centres in smaller cells of InGaZnO₄, In₂O₃ and ZnO, three of them at a mean-value point, the higher cutoff and finer grids changed none by over 4%. In narrower gaps the spin reaches further, and the errors are larger: for Se⁺ in Si, in PBEsol, 512 sites on a mesh changed the nearest Si's coupling by about 20%, and a weaker one by over a factor of two. Each PAW file was tested on a few small radicals or free ions, against all-electron X2C in PySCF in the same functional, with the coupling's operator by our own code. Each isotope below has VASP's error in a for the worst test with s-like spin, and for the worst with pure p or d spin, whose a comes from polarisation alone, where there was such a test. Those errors are percentages of the all-electron HSE06 value, and a positive one lies on the side away from zero. With p or d spin, much of r²SCAN's and PBEsol's difference from HSE06 in a is this error in the core's treatment, so b and the atoms' spins compare the functionals more fairly. The field gradients weren't tested in that way. Quadrupole couplings of B, Zn, Ga, Ge and In may be somewhat off. Searching 61 defects again, with three times the random moves, found a lower state at 7 of their 183 stable charges (4%).", "definitions": "Couplings are for H = S·A·I, with the state's whole spin S, and include the sign of the isotope's magnetic moment. The isotropic part a is the contact term. The axial part b is half of the dipolar principal value of largest size, so an axial tensor has a + 2b along its axis and a − b across it. At g = 2, 28.0 MHz splits a line by 1 mT. Vzz is the electric field gradient's principal value of largest size, and η is |Vxx − Vyy|/|Vzz|. In the methods other than HSE06, b and Vzz are from the principal values whose axes lie nearest to HSE06's. An atom's spin is the net spin, in electrons, of all the space that is nearer to it than to any other atom, so a vacancy's is shared among its neighbours. The parts by angular momentum are those within its PAW sphere, which misses much of a diffuse orbital and can take in some of a neighbour's. Places are in Å from the defect's middle. They and the axes are in the Cartesian frame of the primitive cell below. A small v is a vacancy.", "notes": ["In the search this charge was never the lowest, at any Fermi level in the gap, so it would be seen only out of equilibrium, as after light or irradiation."], "structure_in_HSE06": {"in_words": "One Mg lies 0.36 Å from a 4-fold site of In, with 3 P at 2.46 Å. A 4-fold site of P is empty, 2.92 Å from the Mg.", "atoms_as_element_x_y_z_spin": ["Mg 0.84 -0.84 0.84 0.05", "P -0.86 -2.10 2.10 0.01", "P 2.10 -2.10 -0.86 0.01", "P 2.10 0.86 2.10 0.01", "In -2.45 2.44 0.74 0.20", "In -2.45 -0.75 -2.45 0.20", "In 0.75 2.45 -2.45 0.20"]}, "spin_on_all_atoms_by_element": {"HSE06": {"In": 0.67, "Mg": 0.05, "P": 0.28}, "DD-PBE0": {"In": 0.65, "Mg": 0.05, "P": 0.3}, "r²SCAN": {"In": 0.65, "Mg": 0.04, "P": 0.31}, "PBEsol": {"In": 0.64, "Mg": 0.05, "P": 0.32}, "PBEsol on the mesh": {"In": 0.62, "Mg": 0.06, "P": 0.32}}, "isotopes": {"²⁵Mg": {"I": "5/2", "γ/2π_MHz/T": -2.608, "Q_barn": 0.199, "natural_abundance_percent": 10.0, "tests_on_radicals": {"with s-like spin": {"all_electron_a_in_HSE06_MHz": -177, "VASP's_error_percent": {"HSE06": 0, "r²SCAN": -6, "PBEsol": 0}}, "VASP's_error_in_b_in_HSE06_percent": 1}}, "¹¹⁵In": {"I": "9/2", "γ/2π_MHz/T": 9.386, "Q_barn": 0.77, "natural_abundance_percent": 95.71, "tests_on_radicals": {"with s-like spin": {"all_electron_a_in_HSE06_MHz": 3007, "VASP's_error_percent": {"HSE06": -1, "r²SCAN": 1, "PBEsol": 4}}, "with pure p spin": {"all_electron_a_in_HSE06_MHz": -489, "VASP's_error_percent": {"HSE06": 8, "r²SCAN": 53, "PBEsol": 2}}, "VASP's_error_in_b_in_HSE06_percent": 2}}, "³¹P": {"I": "1/2", "γ/2π_MHz/T": 17.251, "natural_abundance_percent": 100.0, "tests_on_radicals": {"with s-like spin": {"all_electron_a_in_HSE06_MHz": 1159, "VASP's_error_percent": {"HSE06": 2, "r²SCAN": -4, "PBEsol": 3}}, "with pure p spin": {"all_electron_a_in_HSE06_MHz": 131, "VASP's_error_percent": {"HSE06": 14, "r²SCAN": -21, "PBEsol": 31}}, "VASP's_error_in_b_in_HSE06_percent": -1}}}, "about_the_shells": "No symmetry was imposed on the runs. The approximate point group has those of the crystal's operations that keep the nearby atoms within 0.07 Å (0.2 Å in a flexible network, if its bonds match), and the main spins and their couplings within 15%, in HSE06 or on a mesh if one was run. Spins and tensors are averaged over it, since the supercell and its k-point often have less symmetry than the defect. Where they split like nuclei by more than that, the group found is too low. A shell is the nuclei of one element that lie about as far from the defect's middle and whose principal values match within about 5% of the largest, by symmetry or by chance. Its values are their mean, and its place, neighbours and axis are those of one of them. Only the defect's own atoms, those with the most spin and the most strongly coupled are given, and none that lies nearly as close to the defect's image in the next cell. The values are for one frozen structure, whose spin can be gathered on fewer atoms than ESR finds. A real centre that hops or tunnels between like distortions shows their average, and one on another of the host's sites may differ.", "approximate_point_group": "C3v", "shells": [{"nucleus": "²⁵Mg", "count": 1, "role": "the defect's own", "place_Å": "0.84 -0.84 0.84", "from_the_nearest_atom_with_the_most_spin_Å": 4.65, "neighbours": "3 P at 2.46 Å", "spin_on_each_atom": {"HSE06": 0.053, "DD-PBE0": 0.051, "r²SCAN": 0.044, "PBEsol": 0.05, "PBEsol on the mesh": 0.055}, "spin_in_its_sphere_in_HSE06": {"p": 0.002}, "isotropic_a_MHz": {"HSE06": 0.15, "DD-PBE0": 0.02, "r²SCAN": 0.3, "PBEsol": -0.52, "PBEsol on the mesh": -0.6}, "axial_b_MHz": {"HSE06": -0.3, "DD-PBE0": -0.3, "r²SCAN": -0.26, "PBEsol": -0.3, "PBEsol on the mesh": -0.35}, "principal_values_in_HSE06_MHz": [-0.45, 0.44, 0.44], "axis_of_b_in_HSE06": "0.58 -0.58 0.58", "quadrupole_coupling_eQVzz/h_MHz": {"HSE06": 24.0, "DD-PBE0": 23.6, "r²SCAN": 23.6, "PBEsol": 22.5, "PBEsol on the mesh": 22.3}, "η_in_HSE06": 0.0}, {"nucleus": "¹¹⁵In", "count": 3, "role": "the one with the most spin in HSE06", "place_Å": "0.75 2.45 -2.45", "neighbours": "3 P at 2.52 Å", "spin_on_each_atom": {"HSE06": 0.198, "DD-PBE0": 0.189, "r²SCAN": 0.191, "PBEsol": 0.181, "PBEsol on the mesh": 0.179}, "spin_in_its_sphere_in_HSE06": {"s": 0.012, "p": 0.086, "d": 0.004}, "isotropic_a_MHz": {"HSE06": 210, "DD-PBE0": 197, "r²SCAN": 193, "PBEsol": 192, "PBEsol on the mesh": 177}, "axial_b_MHz": {"HSE06": 49.5, "DD-PBE0": 49.5, "r²SCAN": 51.1, "PBEsol": 48.6, "PBEsol on the mesh": 47.8}, "principal_values_in_HSE06_MHz": [309, 161, 160], "axis_of_b_in_HSE06": "-0.57 -0.58 0.58"}, {"nucleus": "¹¹⁵In", "count": 6, "place_Å": "3.60 5.28 -2.32", "from_the_nearest_atom_with_the_most_spin_Å": 4.02, "neighbours": "4 P at 2.55 to 2.59 Å", "spin_on_each_atom": {"HSE06": 0.006, "DD-PBE0": 0.006, "r²SCAN": 0.006, "PBEsol": 0.006, "PBEsol on the mesh": 0.006}, "spin_in_its_sphere_in_HSE06": {"s": 0.002, "p": 0.003, "d": 0.001}, "isotropic_a_MHz": {"PBEsol": 46.4, "PBEsol on the mesh": 32.8}, "axial_b_MHz": {"HSE06": 2.5, "DD-PBE0": 2.52, "r²SCAN": 2.66, "PBEsol": 2.42, "PBEsol on the mesh": 2.4}, "principal_values_in_HSE06_MHz": [47.3, 40.2, 39.5], "axis_of_b_in_HSE06": "-0.39 -0.45 0.80"}, {"nucleus": "¹¹⁵In", "count": 3, "place_Å": "-5.29 5.29 0.65", "from_the_nearest_atom_with_the_most_spin_Å": 4.03, "neighbours": "4 P at 2.55 to 2.59 Å", "spin_on_each_atom": {"HSE06": 0.006, "DD-PBE0": 0.006, "r²SCAN": 0.006, "PBEsol": 0.006, "PBEsol on the mesh": 0.006}, "spin_in_its_sphere_in_HSE06": {"s": 0.001, "p": 0.004, "d": 0.002}, "isotropic_a_MHz": {"HSE06": 30.1, "DD-PBE0": 29.1, "r²SCAN": 26.7, "PBEsol": 29.3, "PBEsol on the mesh": 33.2}, "axial_b_MHz": {"HSE06": 2.83, "DD-PBE0": 2.84, "r²SCAN": 2.98, "PBEsol": 2.69, "PBEsol on the mesh": 2.67}, "principal_values_in_HSE06_MHz": [35.8, 27.6, 27.0], "axis_of_b_in_HSE06": "-0.50 0.50 0.71"}, {"nucleus": "³¹P", "count": 3, "place_Å": "-3.81 0.87 -3.81", "from_the_nearest_atom_with_the_most_spin_Å": 2.52, "neighbours": "4 In at 2.52 to 2.59 Å", "spin_on_each_atom": {"HSE06": 0.028, "DD-PBE0": 0.029, "r²SCAN": 0.03, "PBEsol": 0.029, "PBEsol on the mesh": 0.028}, "spin_in_its_sphere_in_HSE06": {"s": 0.001, "p": 0.013, "d": 0.001}, "isotropic_a_MHz": {"HSE06": 15.9, "DD-PBE0": 12.4, "r²SCAN": 20.5, "PBEsol": 10.7, "PBEsol on the mesh": 11.2}, "axial_b_MHz": {"HSE06": 9.37, "DD-PBE0": 9.73, "r²SCAN": 10.3, "PBEsol": 9.47, "PBEsol on the mesh": 8.8}, "principal_values_in_HSE06_MHz": [34.7, 7.21, 5.91], "axis_of_b_in_HSE06": "0.68 -0.29 0.68"}, {"nucleus": "³¹P", "count": 6, "place_Å": "-0.81 -2.12 -3.79", "from_the_nearest_atom_with_the_most_spin_Å": 2.52, "neighbours": "4 In at 2.52 to 2.59 Å", "spin_on_each_atom": {"HSE06": 0.017, "DD-PBE0": 0.018, "r²SCAN": 0.019, "PBEsol": 0.018, "PBEsol on the mesh": 0.02}, "spin_in_its_sphere_in_HSE06": {"s": 0.001, "p": 0.007, "d": 0.001}, "isotropic_a_MHz": {"HSE06": 12.2, "DD-PBE0": 10.5, "r²SCAN": 15.2, "PBEsol": 9.66, "PBEsol on the mesh": 7.79}, "axial_b_MHz": {"HSE06": 5.19, "DD-PBE0": 5.51, "r²SCAN": 5.83, "PBEsol": 5.15, "PBEsol on the mesh": 6.16}, "principal_values_in_HSE06_MHz": [22.6, 7.65, 6.43], "axis_of_b_in_HSE06": "-0.24 0.67 0.70"}, {"nucleus": "³¹P", "count": 3, "place_Å": "-6.75 0.85 -6.75", "from_the_nearest_atom_with_the_most_spin_Å": 6.29, "neighbours": "4 In at 2.55 to 2.56 Å", "spin_on_each_atom": {"HSE06": 0.007, "DD-PBE0": 0.008, "r²SCAN": 0.009, "PBEsol": 0.009, "PBEsol on the mesh": 0.008}, "spin_in_its_sphere_in_HSE06": {"s": 0.001, "p": 0.004}, "isotropic_a_MHz": {"HSE06": 11.5, "DD-PBE0": 11.1, "r²SCAN": 13.1, "PBEsol": 12.0, "PBEsol on the mesh": 13.9}, "axial_b_MHz": {"HSE06": 2.71, "DD-PBE0": 3.01, "r²SCAN": 3.12, "PBEsol": 3.33, "PBEsol on the mesh": 2.56}, "principal_values_in_HSE06_MHz": [16.9, 8.89, 8.72], "axis_of_b_in_HSE06": "0.66 -0.34 0.66"}, {"nucleus": "³¹P", "count": 6, "place_Å": "-6.75 0.84 5.06", "from_the_nearest_atom_with_the_most_spin_Å": 6.31, "neighbours": "4 In at 2.55 to 2.56 Å", "spin_on_each_atom": {"HSE06": 0.004, "DD-PBE0": 0.004, "r²SCAN": 0.005, "PBEsol": 0.005, "PBEsol on the mesh": 0.007}, "spin_in_its_sphere_in_HSE06": {"s": 0.001, "p": 0.002}, "isotropic_a_MHz": {"PBEsol": 16.0, "PBEsol on the mesh": 11.5}, "axial_b_MHz": {"HSE06": 1.21, "DD-PBE0": 1.34, "r²SCAN": 1.4, "PBEsol": 1.4, "PBEsol on the mesh": 2.19}, "principal_values_in_HSE06_MHz": [16.1, 12.7, 12.3], "axis_of_b_in_HSE06": "-0.50 -0.59 0.64"}], "agreement_between_methods": {"about": "Each is against HSE06. The overlap is 1 − Σ|s − s′|/Σ(|s| + |s′|) over all atoms, and is 1 where their spins are the same. The counts and the mean are over the shells above that have a principal value of 5 MHz or more in HSE06, and the mean is of the changes' sizes, in the principal value whose axis lies nearest to that of HSE06's largest.", "DD-PBE0": {"overlap_of_the_atoms'_spins": 0.97, "shells_with_the_same_sign_of_a": "7 of 7", "same_strongest_shell": true, "mean_change_in_the_largest_principal_value_percent": 4}, "r²SCAN": {"overlap_of_the_atoms'_spins": 0.96, "shells_with_the_same_sign_of_a": "7 of 7", "same_strongest_shell": true, "mean_change_in_the_largest_principal_value_percent": 11}, "PBEsol": {"overlap_of_the_atoms'_spins": 0.95, "shells_with_the_same_sign_of_a": "7 of 7", "same_strongest_shell": true, "mean_change_in_the_largest_principal_value_percent": 10}}, "host_crystal": {"space_group": "F-43m", "primitive_cell_Å": ["2.9534 -2.9534 0.0000", "-2.9534 0.0000 -2.9533", "2.9534 2.9534 0.0000"], "supercell_matrix": [[-3, -6, -3], [-3, 0, 3], [-3, 0, -3]], "nearest_image_Å": 17.7}, "run_times": ["a rough start in PBEsol or PBEsol+U, an HSE06 relaxation, and the couplings in HSE06 and then in the three other methods, and in PBEsol on a mesh, in VASP (215 atoms): 16,182 s on 32 vCPUs (AMD EPYC)."]}